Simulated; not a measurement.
{"formula": "Sc5Co2", "space_group": "C2/c", "property": "orbital make-up of the electronic states", "method": {"name": "r²SCAN, with Löwdin's projections of the states", "program": "our DFT code", "known_error": "In our tests on 61 crystals, our DFT code and VASP agreed within 0.05 eV on a centre and 1 point on a share nine times in ten, but another choice of orbitals often changes a share by 10 to 60% of itself, and typically moves a centre by 0.1 eV, or by 0.3 for an early metal's d and 0.7 for a metal's p."}, "notes": ["Our DFT code projects the states on free atoms' orbitals, made orthogonal by Löwdin's method, and our own script averages over energy, so counts and shares are approximate.", "A shell's centre is the mean energy of the middle 80% of its filled states, over all its element's atoms, and its marks are the means around their 10% and 90% points. Its count includes its share of the bonds, so a formally empty shell has one too.", "Energies are from the Fermi level, and states are counted down to −12 eV, or −17 for Sc 3d. A shell may have gaps between its marks, so its centre is a mean and needn't be a level. Weight in a distant band can pull a mark far out, and the centre too.", "Densities of states are of both spins, and are converged to about 5%, except beside narrow peaks and in dips. Those at the Fermi level are averaged over about 0.1 eV, so beside a steep edge they take in its tail.", "The rest of the states lies in shells that aren't named, such as most elements' outer s, or in no orbital, as between the atoms. Most metals' empty p shells aren't projected on, so their neighbours' counts and shares take in part of that weight.", "The d shell of Sc is wide enough to take in part of the neighbours' states, so its weight in the filled states and at the Fermi level can be too high.", "The remaining notes are on the crystal's structure and ground state.", "r²SCAN puts the magnetic metals Cr, Fe and Co too low in energy beside many of their compounds, so one that has been made can seem unstable, most of all where that element is among its competing phases."], "values": {"filled_shells": {"Sc 3d": {"electrons_per_atom": 1.9, "centre_eV": -1.46, "lower_mark_eV": -2.7, "upper_mark_eV": -0.2}, "Co 3d": {"electrons_per_atom": 8.0, "centre_eV": -1.71, "lower_mark_eV": -2.3, "upper_mark_eV": -1.1}}, "states_at_the_fermi_level_per_eV_per_atom": 1.12, "mean_states_per_eV_per_atom_in_ranges_from_the_fermi_level": {"−1.5 to 0 eV": 1.0, "−0.3 to 0 eV": 1.05, "0 to 0.3 eV": 1.15, "0 to 1.5 eV": 1.11}, "shares_at_the_fermi_level_percent": {"Sc 3d": 70, "Co 3d": 11, "the rest": 20}, "states_at_the_fermi_level_per_eV_per_atom_of_its_element": {"Sc 3d": 1.09, "Co 3d": 0.41}}, "structure": {"cell": {"a": 14.677, "b": 5.906, "c": 6.383, "beta": 96.29}, "sites": [["Sc", "4e", 0, 0.0719, 0.25], ["Sc", "8f", 0.0933, 0.3824, 0.913], ["Sc", "8f", 0.2182, 0.0659, 0.3166], ["Co", "8f", 0.1112, 0.2187, 0.5699]], "relaxed_in": "r²SCAN", "starting_structure": "a calculated one from the Alexandria database"}, "ground_state": {"method": "r²SCAN", "program": "our DFT code", "energy_above_hull_meV_per_atom": 38, "magnetic_order": "none"}, "notes_on_the_results": {"notes": ["Within 1.5 eV of the Fermi level the density of states, per eV and atom and averaged over about 0.1 eV, is highest (2.66) at the lower end of that range. Within 1.5 eV of the Fermi level it is lowest (0.46) at −0.75 eV."]}, "run_times": {"this_property": ["Our DFT code, r²SCAN single point with density of states (14 atoms, 294 k-points, 1,584-point k-mesh for the density of states): 86 s on 16 vCPUs (AMD EPYC)."]}}